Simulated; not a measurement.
{"formula": "Ta5Si3", "space_group": "I4/mcm", "property": "relaxed structure and ground state", "method": {"name": "PBE0", "program": "dft", "in_general": "The crystal is relaxed with density functional theory in a plane-wave PAW code, using PBE0, a hybrid functional with a quarter of exact exchange, with spin. DFT starts from a learned potential's guess (PET-MAD or PET-OMat) where that lies near the starting structure, and from the starting structure too where the guess goes far. A few collinear magnetic orders are tried wherever a moment survives, and the relaxation keeps the starting symmetry unless such an order lowers it. All this is at 0 K, for perfectly ordered crystals, without zero-point energy, spin–orbit coupling, a Hubbard U or long-range dispersion forces. Here r²SCAN relaxes each crystal first and searches its magnetic orders. PBE0 then relaxes it again on a coarser k-mesh, and its energy is corrected to the usual mesh by the change that r²SCAN shows between the two. In HSE06, where we tested it, that leaves an error of about 2 meV per atom in an insulator, and up to 20 in a metal. Where both functionals give a crystal no moments and a gap of over 0.15 eV, and r²SCAN shows that the coarser mesh displaces its structure, that is corrected in the same way."}, "notes": ["PBE0 began from r²SCAN's result, and ran on a coarser k-mesh. Its energy is corrected to the usual mesh by the change that r²SCAN shows between the two, which in a metal leaves it uncertain by 5 to 20 meV per atom."], "values": {"volume_Å3_per_atom": 15.74, "density_g_per_cm3": 13.04, "formation_energy_eV_per_atom": -0.767, "band_gap_eV": 0.0, "magnetic_order": "none"}, "structure": {"cell": {"a": 6.51, "c": 11.887}, "sites": [["Ta", "4c", 0, 0, 0], ["Ta", "16l", 0.1655, 0.6655, 0.1498], ["Si", "4a", 0, 0, 0.25], ["Si", "8h", 0.3702, 0.8702, 0]], "relaxed_in": "PBE0", "starting_structure": "a measured one from the Crystallography Open Database", "before_relaxation": {"space_group": "I4/mcm", "cell": {"a": 6.517, "c": 11.873}, "sites": [["Ta", "4c", 0, 0, 0], ["Ta", "16l", 0.166, 0.666, 0.15], ["Si", "4a", 0, 0, 0.25], ["Si", "8h", 0.375, 0.875, 0]]}}, "measured": ["Measured at an unlisted temperature: a = 6.517 Å and c = 11.873 Å (Planseeberichte für Pulvermetallurgie 9, 54, 1961; COD 1528331). The relaxed volume is 0.1% smaller. In the measured cell, the relaxed fractional coordinates put every atom within 0.05 Å of its measured place. One Si atom's nearest Si in the measured crystal lies at 2.30 Å, and in the relaxed one those two lie 2.39 Å apart. Either the calculation or the measurement may be at fault, since published coordinates are often much less sure than the cell."], "notes_on_the_results": {"notes": ["Relaxed Ta₅Si₃: space group I4/mcm, 16 atoms in the primitive cell, 15.74 Å³ per atom, 13.04 g/cm³", "Neighbours: Ta1 has 6 Si (4 at 2.55 and 2 at 2.97 Å) and 8 Ta at 3.01 Å. Ta2 has 5 Si (1 at 2.59, 2 at 2.63 and 2 at 2.71 Å) and 10 Ta at 2.84 to 3.44 Å. Si1 has 10 Ta (8 at 2.71 and 2 at 2.97 Å). Si2 has 1 Si at 2.39 Å and 8 Ta (2 at 2.55, 2 at 2.59 and 4 at 2.63 Å).", "Formation energy: −0.767 eV per atom, from bcc Ta (space group Im-3m) and Si (space group Fd-3m).", "Magnetism: no moments. No lower state with moments came from a search in r²SCAN, or from a start with high spins in PBE0.", "r²SCAN had relaxed the crystal to 15.79 Å³ per atom.", "Band gap (PBE0): none, so it is a metal."]}, "run_times": {"this_calculation": ["r²SCAN single point, 5 runs (16 atoms): from 7 s (75 k-points) to 16 s (147 k-points, spin-polarised, light settings) on 4 vCPUs, summing to 57 s.", "r²SCAN single point, 2 runs (16 atoms, 432 k-points): 8 to 9 s each on 16 vCPUs (AMD EPYC).", "r²SCAN relaxation, 2 runs (16 atoms): 9 s (144 k-points, 5 steps) and 10 s (432 k-points, 3 steps) on 16 vCPUs (AMD EPYC).", "PBE0 single point, 3 runs (16 atoms, 75 k-points): from 82 s to 3.2 min (spin-polarised) on 16 vCPUs (AMD EPYC), summing to 7.3 min.", "PBE0 relaxation (16 atoms, 75 k-points, 4 steps): 3.5 min on 16 vCPUs (AMD EPYC).", "Together these used 3.1 vCPU-hours."]}}